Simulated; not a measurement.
{"formula": "Sc8IrPd2", "space_group": "C2/m", "property": "orbital make-up of the electronic states", "method": {"name": "r²SCAN, with Löwdin's projections of the states", "program": "our DFT code", "known_error": "In our tests on 61 crystals, our DFT code and VASP agreed within 0.05 eV on a centre and 1 point on a share nine times in ten, but another choice of orbitals often changes a share by 10 to 60% of itself, and typically moves a centre by 0.1 eV, or by 0.3 for an early metal's d and 0.7 for a metal's p."}, "notes": ["Our DFT code projects the states on free atoms' orbitals, made orthogonal by Löwdin's method, and our own script averages over energy, so counts and shares are approximate.", "A shell's centre is the mean energy of the middle 80% of its filled states, over all its element's atoms, and its marks are the means around their 10% and 90% points. Its count includes its share of the bonds, so a formally empty shell has one too.", "Energies are from the Fermi level, and states are counted down to −12 eV, or −17 for Sc 3d. A shell may have gaps between its marks, so its centre is a mean and needn't be a level. Weight in a distant band can pull a mark far out, and the centre too.", "Densities of states are of both spins, and are converged to about 5%, except beside narrow peaks and in dips. Those at the Fermi level are averaged over about 0.1 eV, so beside a steep edge they take in its tail.", "The rest of the states lies in shells that aren't named, such as most elements' outer s, or in no orbital, as between the atoms. Most metals' empty p shells aren't projected on, so their neighbours' counts and shares take in part of that weight.", "The d shell of Sc is wide enough to take in part of the neighbours' states, so its weight in the filled states and at the Fermi level can be too high.", "These states are calculated without spin–orbit coupling, which would split Ir 5d."], "structure": {"cell": {"a": 15.895, "b": 4.765, "c": 6.384, "beta": 109.37}, "sites": [["Sc", "4i", 0.0963, 0, 0.4412], ["Sc", "4i", 0.166, 0, 0.9638], ["Sc", "4i", 0.3041, 0, 0.7036], ["Sc", "4i", 0.4705, 0, 0.2072], ["Ir", "2a", 0, 0, 0], ["Pd", "4i", 0.3182, 0, 0.3061]], "relaxed_in": "r²SCAN", "starting_structure": "a calculated one from the Alexandria database"}, "values": {"filled_shells": {"Sc 3d": {"electrons_per_atom": 1.8, "centre_eV": -1.49, "lower_mark_eV": -3.7, "upper_mark_eV": -0.2}, "Ir 5d": {"electrons_per_atom": 8.1, "centre_eV": -3.06, "lower_mark_eV": -3.5, "upper_mark_eV": -2.5}, "Pd 4d": {"electrons_per_atom": 9.2, "centre_eV": -3.64, "lower_mark_eV": -4.0, "upper_mark_eV": -3.1}}, "states_at_the_fermi_level_per_eV_per_atom": 0.8, "mean_states_per_eV_per_atom_in_ranges_from_the_fermi_level": {"−1.5 to 0 eV": 0.73, "−0.3 to 0 eV": 1.22, "0 to 0.3 eV": 0.57, "0 to 1.5 eV": 1.25}, "shares_at_the_fermi_level_percent": {"Sc 3d": 71, "Pd 4d": 3, "Ir 5d": 1, "the rest": 25}, "states_at_the_fermi_level_per_eV_per_atom_of_its_element": {"Sc 3d": 0.79, "Ir 5d": 0.093, "Pd 4d": 0.12}}, "ground_state": {"method": "r²SCAN", "program": "our DFT code", "energy_above_hull_meV_per_atom": 18, "magnetic_order": "none"}, "notes_on_the_results": {"notes": ["Within 1.5 eV of the Fermi level the density of states, per eV and atom and averaged over about 0.1 eV, is highest (2.20) at +1.15 eV. Within 1.5 eV of the Fermi level it is lowest (0.31) at −1.45 eV."]}, "run_times": {"this_property": ["Our DFT code, r²SCAN single point with density of states (11 atoms, 384 k-points, 2,475-point k-mesh for the density of states): 61 s on 16 vCPUs (AMD EPYC)."]}}